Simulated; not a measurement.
{"formula": "Mg10Si3O14(OH)4", "space_group": "Pnnm", "property": "the elastic constants, and the bulk, shear and Young's moduli", "method": {"name": "small strains, starting from the crystal as relaxed in revPBE", "program": "our DFT code", "run_in": "revPBE", "as_run": ["Our DFT code strained the relaxed crystal, in revPBE."], "in_general": "The cell is strained slightly along each independent direction, its atoms are relaxed, and the elastic constants are read from the stresses, in the ground state's own method and magnetic order. The moduli are Hill's means for a dense polycrystal at 0 K. They say how a perfect crystal gives at first, and nothing of when it yields or breaks. Our DFT code, VASP or ABINIT gives the forces and stresses, and our own scripts fit the constants to them. Outside our DFT code they also relax the atoms, and they correct VASP's stress for its cutoff."}, "notes": ["Our DFT code strained the relaxed crystal, in revPBE."], "structure": {"cell": {"a": 5.208, "b": 14.244, "c": 8.89}, "sites": [["Mg", "4e", 0, 0, 0.3415], ["Mg", "4f", 0, 0.5, 0.3217], ["Mg", "4g", 0.3296, 0.1747, 0], ["Mg", "8h", 0.1583, 0.8231, 0.1764], ["H", "8h", 0.0795, 0.1923, 0.3978], ["Si", "2a", 0, 0, 0], ["Si", "4g", 0.0144, 0.3768, 0], ["O", "4g", 0.0082, 0.2595, 0], ["O", "4g", 0.2911, 0.5863, 0], ["O", "4g", 0.3035, 0.9211, 0], ["O", "8h", 0.0189, 0.2474, 0.3415], ["O", "8h", 0.1437, 0.0731, 0.1445], ["O", "8h", 0.1675, 0.4136, 0.1557]], "relaxed_in": "revPBE", "starting_structure": "a published one from the Crystallography Open Database, whose coordinates are uncertain"}, "values": {"bulk_modulus_in_GPa": 127, "shear_modulus_in_GPa": 81, "Young's_modulus_in_GPa": 201}, "notes_on_the_results": {"notes": ["Elastic constants in GPa (atoms relaxed under strains of about 1%, x along a and y in the plane of a and b): C₁₁ = 235, C₁₂ = 54.4, C₁₃ = 82.8, C₂₂ = 263, C₂₃ = 62.8, C₃₃ = 245, C₄₄ = 74.0, C₅₅ = 81.3, C₆₆ = 72.9.", "A polycrystal, by Hill's mean: bulk modulus 127 GPa, shear modulus 81.2 GPa, Young's modulus 201 GPa, Poisson's ratio 0.24."]}, "run_times": {"this_calculation": ["Our DFT code, revPBE relaxation in a fixed cell for the elastic constants, 7 runs (70 atoms, 30 k-points): from 13 s (1 step) to 61 s (5 steps) on 16 vCPUs, summing to 4.0 min."]}}